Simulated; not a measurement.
{"formula": "Rh4Pd5Ge4", "space_group": "I4/m", "property": "plasma frequency and Fermi velocity", "method": {"name": "r²SCAN", "program": "The DFT code and BoltzTraP2 26.3.1", "known_error": "In our tests on 28 metals, its plasma frequencies missed the measured ones by 13% in the median and were mostly too high, most of all in the magnets Fe and FeSn, at 1.7 and 2.6 times the measured."}, "notes": ["BoltzTraP2 interpolated the bands from 1311 irreducible k-points. The sums over the Fermi surface are at 300 K, without spin–orbit coupling. The plasma frequency is Drude's, unscreened. All electrons are taken to have one mean free path λ, which isn't calculated. Correlations that make electrons heavier are left out."], "values": {"plasma_frequency_eV": 3.24, "rms_fermi_velocity_1e5_m_per_s": 3.12, "resistivity_times_mean_free_path_1e-16_ohm_m2": 16.1, "lowest_plasma_frequency_eV": 2.9, "highest_plasma_frequency_eV": 3.85, "resistivity_times_mean_free_path_along_best_axis_1e-16_ohm_m2": 11.5, "resistivity_times_mean_free_path_along_worst_axis_1e-16_ohm_m2": 20.1}, "structure": {"cell": {"a": 9.819, "c": 3.953}, "sites": [["Rh", "8h", 0.1086, 0.406, 0], ["Pd", "2a", 0, 0, 0], ["Pd", "8h", 0.3114, 0.6146, 0], ["Ge", "8h", 0.0842, 0.7535, 0]], "relaxed_in": "r²SCAN", "starting_structure": "a calculated one from the Alexandria database"}, "ground_state": {"method": "r²SCAN", "program": "dft", "energy_above_hull_meV_per_atom": 66, "magnetic_order": "none"}, "notes_on_the_results": {"notes": ["The plasma frequency is 2.90 eV in the ab plane and 3.85 along c, with a root mean square of 3.24. On their own k-mesh, these sums have 0.61 states per eV and atom at the Fermi level.", "The resistivity times λ is 20.1 × 10⁻¹⁶ Ω m² in the ab plane and 11.5 along c, with a harmonic mean of 16.1."]}, "run_times": {"this_property": ["r²SCAN single point with band energies, 8 runs (13 atoms, 320 k-points): from 6 s (bands at 56 k-points) to 44 s (bands at 404 k-points) on 16 vCPUs, summing to 3.8 min.", "BoltzTraP2, band interpolation and Boltzmann transport, 4 runs (13 atoms, 6 bands): from 2 s (56 irreducible k-points) to 10 s (1,311 irreducible k-points) on 4 vCPUs (AMD EPYC), summing to 17 s.", "Together these used 62 vCPU-minutes."]}}